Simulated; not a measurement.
{"formula": "FeNi2Pt8", "space_group": "C2/m", "property": "magnetic moments under pressure", "method": {"name": "r²SCAN, from cells of slightly less and more volume with the shape and atoms relaxed, at 0 K", "program": "dft", "known_error": "In our tests of r²SCAN on three strongly magnetic metals, the net moment's fall with pressure was within 12% of the measured one in two of them, but three times too small in YFe₂, and in 29 crystals whose d ln m/d ln V was 1 or more, another meta-GGA found no magnetic order in half, and typically differed by a factor of two in the rest."}, "notes": ["The values leave out spin–orbit coupling.", "The remaining notes are on the crystal's structure and ground state.", "r²SCAN puts the magnetic metals Cr, Fe and Co too low in energy beside many of their compounds, so one that has been made can seem unstable, most of all where that element is among its competing phases.", "r²SCAN can give a metal moments that are too large, or that the real one lacks, and can choose the wrong order."], "values": {"log_moment_slope_with_log_volume": 0.83, "hydrostatic_bulk_modulus_GPa": 243}, "structure": {"cell": {"a": 13.801, "b": 3.894, "c": 6.12, "beta": 106.28}, "sites": [["Fe", "2a", 0, 0, 0], ["Ni", "4i", 0.2757, 0, 0.3656], ["Pt", "4i", 0.0982, 0, 0.4511], ["Pt", "4i", 0.1807, 0, 0.9186], ["Pt", "4i", 0.3606, 0, 0.8091], ["Pt", "4i", 0.4538, 0, 0.2716]], "relaxed_in": "r²SCAN", "starting_structure": "a calculated one from the Alexandria database"}, "ground_state": {"method": "r²SCAN", "program": "dft", "energy_above_hull_meV_per_atom": 38, "magnetic_order": "ferromagnetic"}, "notes_on_the_results": {"notes": ["With 2% less and more volume (steps of 0.02 in ln V), and the shape and atoms relaxed, in the same magnetic order, the pressure changes by +5.14 and −4.57 GPa, which is a bulk modulus of 243 GPa. Each 1% of volume changes a by 0.36%, b by 0.34% and c by 0.31%, and the angles too.", "The integral of the spin density's size, which is 0.81 μB per atom, changes by −1.58% when squeezed and by +1.74% when stretched, so d ln m/d ln V is 0.83. The net moment changes by −0.116 and +0.132 μB per formula unit."]}, "run_times": {"this_property": ["r²SCAN relaxation in a fixed cell, 9 runs (11 atoms, 600 k-points, spin-polarised): from 77 s (3 steps) to 4.6 min (5 steps) on 16 vCPUs (Intel Xeon), summing to 25 min."]}}